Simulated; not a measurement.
{"formula": "ZnSc4Se3", "space_group": "Cmmm", "property": "optical response and colour of a metal", "method": {"name": "r²SCAN", "program": "dft", "known_error": "In our tests on 21 metals, its reflectance near 633 nm missed the measured one by 4 percentage points in the median, but by 19 to 28 in copper, TiN and AuAl₂, and in an earlier test by 38 in VN."}, "notes": ["The spectrum is that of independent particles, without local fields or spin–orbit coupling. The free electrons' damping isn't calculated, but taken as 0.1 eV. The transitions between bands are smeared by 0.1 eV, and their lifetimes, which would smooth peaks and dips, are left out.", "A reflectance is a flat surface's at normal incidence, and the colour is that of its mirror reflection in daylight. They and ε are means over polarisations. The film is free-standing and has that mean ε, and the sunlight is AM1.5G. The sphere is far smaller than the wavelength, and a value for a range is a mean over photon energy.", "The lowest plasmon is taken as the first energy at which ε₁ rises through zero with an ε₂ under 2, or under 5 if that zero is sharp. The strongest peak of energy loss can lie far higher. Over 8 eV ε₁ often grazes zero, so the plasmon can be many eV wide, and another zero could have counted. Its energy hasn't been tested against measurement."], "values": {"unscreened_plasma_energy_of_free_electrons_eV": 2.8, "least_unscreened_plasma_energy_over_polarisations_eV": 2.48, "polarisation_of_plasmon_and_onset": "along a", "lowest_plasmon_eV": 17.42, "interband_onset_eV": null, "reflectance_percent": {"450 nm": 35, "550 nm": 39, "633 nm": 44, "650 nm": 45}, "permittivity_at_633_nm": {"ε1": -0.87, "ε2": 10}, "interband_ε2": {"0.5 eV": 50, "0.75 eV": 29, "1 eV": 24, "1.25 eV": 18, "1.5 eV": 15, "2 eV": 9.9, "3 eV": 5.4, "5 eV": 6.6}, "plasmonic_quality_−ε1/ε2_at_633_nm": 0.09, "colour_CIELAB": {"L*": 69, "a*": 3, "b*": 6, "C*": 7}, "sunlight_absorbed_by_an_opaque_piece_percent": 52, "daylight_through_a_10_nm_film_percent": 45, "width_of_hyperbolic_range_eV": 0.0, "absorption_of_a_small_sphere_in_water_um2_per_um3": {"400 to 700 nm": 27, "700 to 1350 nm": 8.8}, "mean_interband_ε2_from_800_to_2500_nm": 24}, "structure": {"cell": {"a": 7.914, "b": 10.969, "c": 3.767}, "sites": [["Zn", "2a", 0, 0, 0], ["Sc", "4h", 0.2442, 0, 0.5], ["Sc", "4i", 0, 0.2416, 0], ["Se", "2b", 0.5, 0, 0], ["Se", "4f", 0.25, 0.25, 0.5]], "relaxed_in": "r²SCAN", "starting_structure": "a calculated one from the Alexandria database"}, "ground_state": {"method": "r²SCAN", "program": "dft", "energy_above_hull_meV_per_atom": 45, "magnetic_order": "none"}, "notes_on_the_results": {"notes": ["The free electrons' plasma energy is 2.80 eV (3.0 along a, 2.9 along b and 2.5 along c). The plasmon is given for light polarised along a, where the crystal conducts best. That polarisation's ε₁ first rises through zero at 1.00 eV, but with an ε₂ of 17 that is too damped to count as a plasmon. The lowest zero that is sharp, or has little loss, is the plasmon at 17.42 eV.", "Up to 8 eV, the mean ε₂ of the transitions between bands has a local peak of 8.4 at 5.6 eV. For light polarised along a, the ε₂ of the transitions between bands is already over 1 at 0.3 eV, the lowest energy that is looked at, so no onset is given. A clear window, in which it stays under 1 just above the plasmon, is looked for only where the plasmon lies under 5 eV.", "At 633 nm, by axis, ε is 0.26 + 9.8i along a, −2.5 + 11i along b and −0.40 + 10i along c. Depending on the polarisation, it reflects 41% along a, 49% along b and 43% along c, a contrast of 8 points.", "Between 0.5 and 5 eV, a small sphere of it in water absorbs with its most prominent peak at 2.91 eV, where its cross-section for each volume is 35 μm² per μm³ and ε is 0.31 + 6.1i for the polarisation that absorbs most. The sphere's plasmon needs ε₁ near −3.5 and a small ε₂.", "From 6.38 eV to 6.87 eV, ε₁ is negative for one polarisation and positive for another, and that is the widest of several such stretches. But to count as hyperbolic it has to be larger in size than ε₂ in both, and no such range is 0.05 eV wide. Within that stretch it comes nearest at 6.84 eV, where ε is 0.21 + 5.6i along a, −0.19 + 4.8i along b and 0.22 + 5.5i along c."]}, "run_times": {"this_property": ["r²SCAN single point with independent-particle optics (8 atoms, 384 k-points, 192-point k-mesh for the optics, 121 bands, k·p interpolation between the k-points): 66 s on 4 vCPUs (AMD EPYC)."]}}